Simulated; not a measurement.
{"formula": "MnIr4CuGa2", "space_group": "P4/mmm", "property": "magnetic ground state among collinear orders", "method": {"name": "r²SCAN", "program": "dft", "known_error": "On metals of V to Ni other than oxides and halides in our tests, it told rightly whether a magnet has a net moment or is an antiferromagnet in 82 of 96, made strong magnets' net moments 14% too large on average, and gave moments to 13 of 22 that have no magnetic order. Its competing phases and elements may have used any of our builds. Put on one zero, their energies agreed within 0.13 meV per atom in nine of ten, but about one magnetic run in fifty ended in another state."}, "notes": ["The moments are spins alone, and a site's is that within a sphere whose radius is about 0.4 of its atom's shortest bond.", "The values with spin–orbit coupling rest on a further run, with no atom moved and the spins started along c. All the others leave it out.", "Plain r²SCAN's moments in the antiferromagnetic metals that we tested were about right where the measured ones are large, but 1 to 2 μB too high where those are about 2 μB or less. Plain r²SCAN also gives moments, small or large, to many metals that have no magnetic order."], "caution": "Some of these results are doubtful; see the notes after them.", "values": {"magnetic_order": "antiferromagnetic", "kind_of_order_is_decided_in_this_method": true, "net_moment_μB_per_formula_unit": 0.0, "site_moments_μB": {"Mn": [3.6, -3.6], "Ir": [0.14, -0.14, 0.0]}, "with_spin_orbit": {"sizes_of_spin_moments_μB": {"Mn": 3.6}}, "without_it_on_the_same_k_points": {"sizes_of_spin_moments_μB": {"Mn": 3.62}}, "list_of_orders": [{"order": "the ground state's order (spins opposed in half of the Mn–Mn pairs at 4.24 Å and all at 6.01 Å)", "energy_meV_per_magnetic_atom": -135}, {"order": "spins opposed in half of the Mn–Mn pairs at 4.24 Å and 2/3 at 6.01 Å", "energy_meV_per_magnetic_atom": -56}, {"order": "spins opposed in none of the Mn–Mn pairs at 4.24 Å and 1/3 at 6.01 Å", "energy_meV_per_magnetic_atom": -27}, {"order": "spins opposed in all of the Mn–Mn pairs at 4.24 Å and 1/3 at 6.01 Å", "energy_meV_per_magnetic_atom": -7.0}, {"order": "parallel spins", "energy_meV_per_magnetic_atom": 0}]}, "structure": {"cell": {"a": 4.248, "c": 6.001}, "sites": [["Mn", "1a", 0, 0, 0], ["Ir", "4i", 0, 0.5, 0.2512], ["Cu", "1d", 0.5, 0.5, 0.5], ["Ga", "1b", 0, 0, 0.5], ["Ga", "1c", 0.5, 0.5, 0]], "relaxed_in": "r²SCAN", "starting_structure": "a calculated one from the Open Quantum Materials Database"}, "ground_state": {"method": "r²SCAN", "program": "dft", "energy_above_hull_meV_per_atom": 23}, "notes_on_the_results": {"notes": ["By their coarse meshes of k-points, the list's energies can be several meV off.", "Spins are opposed in half of the Mn–Mn pairs at 4.25 Å and in all at 6.01 Å. The spins form alternating (101) layers, 3.5 Å apart.", "This is the lowest state found from six collinear starts. The list's distances and energies, per Mn, are from rougher runs with fewer k-points, on the structure relaxed from parallel spins. With the two compared states relaxed and with the full k-points, this state lies 126 meV per Mn below parallel spins. The list leaves out further states, from +11.9 up."]}}